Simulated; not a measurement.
{"film": "amorphous In–Zn oxide (In:Zn = 5:1)", "defect": "an oxygen vacancy", "method": "Plane-wave PAW DFT in VASP 6.6.1, with the potentials In_d, Ga_d_GW, Zn, O and H, at 450 eV, in a periodic amorphous cell of about 72 metal atoms, made self-consistent at the one k-point (¼, ¼, ¼). Each run begins with a rough one in PBEsol, which in a charged cell gives a BRMIX warning, as it starts from neutral atoms. Every run is a single point at a structure that r²SCAN relaxed in our DFT code, in a cell that a learned potential had quenched. A defect's structure is a minimum from a search about one site. It needn't be the lowest there, nor its charge the stable one. The cell has one defect for about 100 O, and a uniform background cancels any charge. Its O are matched to the perfect film's by the least movement, which also names any vacant site, and a distance from the defect is from the nearest of that site and its H. r²SCAN and LAK are meta-GGAs, and HSE06 is a screened hybrid. A hyperfine coupling, as ESR or ENDOR sees it, is between the cell's one unpaired electron and a nucleus, with the atoms at rest, scalar relativity and no spin–orbit coupling. It has an isotropic (Fermi contact) part and a dipolar one, and its principal values include both. The core's polarisation is included for O, and left out for the metals. The nuclear g-factors are 5.586 for ¹H, −0.758 for ¹⁷O, 1.231 for ¹¹⁵In, 1.344 for ⁶⁹Ga and 0.350 for ⁶⁷Zn, from PySCF's table. An atom's spin is that within its own sphere, so the atoms' spins add up to less than one, and H's small sphere holds only about 37% of a neutral H atom's. The spread is the share of the atoms over which the spin lies, by the participation ratio of their spins' sizes. The pattern's standard deviation is that in field of all the ESR lines together, resolved splittings included, from the couplings of all the cell's In, Ga and H, taken as those isotopes, over all directions, at a g of 2 and in a much greater field. It isn't one line's width, and where one nucleus gives most of it, ESR may see separate lines. In, Ga and Zn count as bonded to O within 2.65, 2.35 and 2.5 Å, and to H within 2.45, 2.2 and 2.25, and H to O within 1.3.", "film's_making": "The film is modelled by 7 cubic, periodic and stoichiometric cells of 174 atoms, with no surface and no hydrogen of their own. A learned potential cooled each from a melt, at 30 K/ps from 1,900 to 700 K, at no pressure. Most compositions were cooled more slowly, but those like this one then tend to crystallise. 1 more of this film's cells was dropped for beginning to crystallise. r²SCAN relaxed the cells to zero pressure, though a cube keeps a shear stress of about 1 GPa, and aged them: it put a vacancy (neutral, and +2) or a proton at each O, or a hydride beside each metal atom, relaxed, undid that and relaxed again, and kept any form that was over 0.04 eV lower with no O–O or metal–metal bond. A wider search can still find lower ones. A sputtered or ALD film isn't made so, and its structure may differ.", "known_errors": "Such a form is almost never the stable one, and many sites have none. Of about 2,100, 99% lay over the mean of the two neighbouring charges in HSE06, and a neutral H atom by 1.7 to 3.2 eV. In eight small radicals in r²SCAN, each element's largest principal values were on average within 3% of those of PySCF with all electrons. In another, whose spin lies in a p orbital of O, r²SCAN's isotropic part there was 50% too large, and HSE06's 4%. At a Zn with spin in its d shell, the core's term that is left out can exceed the isotropic coupling. In six defects' cells in r²SCAN, four k-points moved the largest isotropic coupling by at most 3%, though in three the gap closed, so a larger cell, which wasn't tried, might not hold the electron so. LAK's and HSE06's values are at r²SCAN's structure, and would differ at their own. No second code has repeated a film.", "lab_check": "Against the largest principal values at ten nuclei, of interstitial Zn in ZnSe, H in CaF₂, muonium in MgO and the radicals ZnH, GaO and InO, HSE06's median miss was 5%, with eight within 30%, which passes our bars of 15% and three quarters. r²SCAN's was 5%, and LAK's 6%. But the only Ga and In among them, in GaO and InO, were 46 and 68% too small in HSE06, 30 and 44% in r²SCAN, and 10 and 12% in LAK. We found no measured coupling of a vacancy, or in a film.", "series": "Hyperfine couplings: oxygen vacancies in amorphous In–Zn oxide (In:Zn = 5:1)", "cell": {"name": "cell 1, site 137", "atoms_with_no_defect": "In60 Zn12 O102", "side_Å": 13.3, "film's_density_g/cm³": 6.63}, "charge": "+1", "metals_about_the_vacant_site_in_the_perfect_film": "In3", "atoms_within_4_Å_of_the_defect_or_described_below,_by_their_numbers_in_this_cell,_xyz_in_Å": "the vacant site: 0.00 0.00 0.00; In 15: -0.63 0.50 1.93; In 50: -2.45 -0.37 -0.54; In 39: 2.14 0.30 -1.42; O 85: -1.58 0.69 -2.05; O 145: 0.99 -1.32 -2.12; O 80: -2.21 -1.02 1.44; O 141: 1.25 -2.57 0.77; O 100: 0.65 -0.89 2.82; In 21: 0.14 -2.92 -0.97; O 165: -0.21 3.04 -0.53; O 156: -1.69 -2.06 -1.68; In 35: 2.57 -1.11 1.70; O 113: 0.34 2.45 2.22; O 164: 3.21 -1.01 -0.30; In 7: -0.70 -0.85 -3.21; Zn 64: -0.13 -2.70 2.29; O 153: 1.50 1.75 -2.72; O 138: 3.02 2.09 -0.42; In 31: -1.49 2.74 -2.06; In 27: 2.38 2.76 1.48; O 78: -3.80 0.97 0.53; O 158: 3.07 0.93 2.36; In 16: 1.38 -1.26 4.77; In 40: -0.08 2.50 4.33", "about_this_form": ["In r²SCAN this form's highest filled level lies over the conduction edge or within 0.6 eV of it, so in a larger cell the band may take its electrons."], "electrons": "one more than O²⁻, OH⁻, H⁻ and H₂ need", "spin's_spread": {"r²SCAN": 0.062, "LAK": 0.051, "HSE06": 0.045}, "atom_with_the_most_spin_in_its_sphere": {"r²SCAN": "In 15", "LAK": "In 15", "HSE06": "In 15"}, "nuclei,_which_are_any_H_and_the_atoms_with_the_most_spin_or_contact_density": [{"nucleus": "¹¹⁵In of atom 15", "neighbours": "O at 2.09, 2.10, 2.20 and 2.25 Å; nearest metal In at 3.17 Å", "from_the_defect_Å": 2.09, "in_the_perfect_film": "O at 2.06, 2.09, 2.17, 2.19 and 2.29 Å; nearest metal In at 2.98 Å", "moved_from_there_Å": 0.22, "spin_in_s,_p_and_d": {"r²SCAN": "0.109 0.051 0.001", "LAK": "0.124 0.061 -0.002", "HSE06": "0.132 0.051 0.004"}, "isotropic_coupling_MHz": {"r²SCAN": 3430, "LAK": 3705, "HSE06": 3795}, "principal_values_MHz": {"r²SCAN": [3374, 3381, 3535], "LAK": [3636, 3647, 3830], "HSE06": [3732, 3742, 3910]}}, {"nucleus": "¹⁷O of atom 80", "neighbours_(and_how_many_O_each_metal_has)": "In at 2.10 Å (5 O), In at 2.25 Å (4 O), In at 2.41 Å (6 O), In at 2.42 Å (6 O)", "from_the_defect_Å": 2.83, "in_the_perfect_film": "In at 2.13 Å (6 O), In at 2.17 Å (6 O), In at 2.20 Å (6 O)", "moved_from_there_Å": 0.32, "spin_in_s,_p_and_d": {"r²SCAN": "0.008 0.073 0.000", "LAK": "0.009 0.081 0.000", "HSE06": "0.010 0.079 0.000"}, "isotropic_coupling_MHz": {"r²SCAN": -75, "LAK": -81, "HSE06": -84}, "principal_values_MHz": {"r²SCAN": [-61, -61, -103], "LAK": [-67, -67, -109], "HSE06": [-68, -69, -116]}}, {"nucleus": "¹⁷O of atom 113", "neighbours_(and_how_many_O_each_metal_has)": "In at 2.15 Å (6 O), In at 2.18 Å (5 O), In at 2.20 Å (4 O), In at 2.56 Å (6 O)", "from_the_defect_Å": 3.33, "in_the_perfect_film": "In at 2.17 Å (5 O), In at 2.17 Å (5 O), In at 2.17 Å (6 O), In at 2.48 Å (6 O)", "moved_from_there_Å": 0.14, "spin_in_s,_p_and_d": {"r²SCAN": "0.008 0.049 0.000", "LAK": "0.008 0.056 0.000", "HSE06": "0.009 0.050 0.000"}, "isotropic_coupling_MHz": {"r²SCAN": -74, "LAK": -77, "HSE06": -82}, "principal_values_MHz": {"r²SCAN": [-64, -65, -93], "LAK": [-67, -67, -96], "HSE06": [-71, -72, -102]}}, {"nucleus": "¹¹⁵In of atom 16", "neighbours": "O at 2.12, 2.17, 2.20, 2.24, 2.26 and 2.34 Å; nearest metal Zn at 3.09 Å", "from_the_defect_Å": 5.13, "in_the_perfect_film": "O at 2.14, 2.19, 2.21, 2.23, 2.29 and 2.29 Å; nearest metal Zn at 3.16 Å", "moved_from_there_Å": 0.06, "spin_in_s,_p_and_d": {"r²SCAN": "0.009 0.002 0.000", "LAK": "0.008 0.003 0.000", "HSE06": "0.009 0.003 0.000"}, "isotropic_coupling_MHz": {"r²SCAN": 273, "LAK": 228, "HSE06": 262}, "principal_values_MHz": {"r²SCAN": [271, 271, 279], "LAK": [225, 225, 234], "HSE06": [259, 259, 268]}}, {"nucleus": "¹¹⁵In of atom 27", "neighbours": "O at 2.10, 2.12, 2.15, 2.18 and 2.22 Å; nearest metal In at 3.20 Å", "from_the_defect_Å": 3.93, "in_the_perfect_film": "O at 2.08, 2.10, 2.16, 2.17 and 2.25 Å; nearest metal In at 3.25 Å", "moved_from_there_Å": 0.07, "spin_in_s,_p_and_d": {"r²SCAN": "0.005 0.000 0.000", "LAK": "0.004 0.000 0.000", "HSE06": "0.005 0.000 0.000"}, "isotropic_coupling_MHz": {"r²SCAN": 143, "LAK": 109, "HSE06": 136}, "principal_values_MHz": {"r²SCAN": [142, 142, 144], "LAK": [108, 109, 111], "HSE06": [135, 135, 138]}}, {"nucleus": "¹¹⁵In of atom 40", "neighbours": "O at 2.12, 2.15, 2.16, 2.20, 2.25 and 2.49 Å; nearest metal Zn at 3.04 Å", "from_the_defect_Å": 5.0, "in_the_perfect_film": "O at 2.13, 2.17, 2.18, 2.22, 2.23 and 2.31 Å; nearest metal Zn at 3.11 Å", "moved_from_there_Å": 0.03, "spin_in_s,_p_and_d": {"r²SCAN": "0.004 0.000 0.000", "LAK": "0.003 0.000 0.000", "HSE06": "0.004 0.000 0.000"}, "isotropic_coupling_MHz": {"r²SCAN": 120, "LAK": 91, "HSE06": 115}, "principal_values_MHz": {"r²SCAN": [119, 120, 122], "LAK": [90, 90, 93], "HSE06": [113, 114, 117]}}], "ESR_pattern's_standard_deviation_mT": {"whole": {"r²SCAN": 355.2, "LAK": 382.0, "HSE06": 391.9}, "without_the_nucleus_that_adds_most": {"r²SCAN": 47.4, "LAK": 36.6, "HSE06": 43.7}}, "run_times": ["r²SCAN single point with spin, and hyperfine couplings, in VASP (173 atoms): 1,221 s on 16 vCPUs (Intel Xeon).", "LAK single point with spin, and hyperfine couplings, in VASP (173 atoms): 3,422 s on 16 vCPUs (AMD EPYC).", "HSE06 single point with spin, and hyperfine couplings, in VASP (173 atoms): 2,126 s on 32 vCPUs (Intel Xeon)."]}